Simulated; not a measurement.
{"formula": "VFe2Pt9", "space_group": "P4/mmm", "property": "relaxed structure and formation energy", "method": {"name": "r²SCAN", "program": "our DFT code", "known_error": "On magnetic metals in our tests, it missed measured formation enthalpies by 0.08 eV per atom and volumes by 2% on average. Its competing phases and elements may have used any of our builds. Put on one zero, their energies agreed within 0.13 meV per atom in nine of ten, but about one magnetic run in fifty ended in another state."}, "notes": ["A learned potential took the relaxation's first steps, and DFT finished it. No distortion of lower symmetry was looked for, except any that an order of spins or orbitals brings, so the crystal may be unstable against one.", "The values with spin–orbit coupling rest on a further run, with no atom moved and the spins started along c. All the others leave it out. In our tests on six compounds, our DFT code and VASP differed by 0.01 eV per atom on average in the coupling's effect on the formation energy.", "The hull is built from a list of measured and predicted phases of these elements, in the same method. Most of those were relaxed by a learned potential and then loosely by DFT, which in a few left the potential's cell as it was.", "In our tests the cohesive energies of 22 transition metals missed by 0.4 eV per atom on average, and a compound carries its elements' errors in proportion.", "The states at the Fermi level are averaged over about 0.1 eV.", "A label such as Pt1 counts that element's sites, in the structure's order.", "The formation energy is relative to bcc V, ferromagnetic bcc Fe and fcc Pt.", "Our list of phases has no other structure of this formula, so none was compared.", "r²SCAN puts the magnetic metals Cr, Fe and Co too low in energy beside many of their compounds, so one that has been made can seem unstable, most of all where that element is among its competing phases. In our tests, the formation energies of CoSb, Co₂P, Zr₂Co, HfCo₂, FeGe, FeSi and Cr₃Si lay about 0.1 to 0.2 eV per atom above measured ones, but those of Pt's alloys with Cr or Fe (CrPt₃, FePt, FePt₃ and Fe₃Pt) lay about as far below.", "r²SCAN can give a metal moments that are too large, or that the real one lacks, and can choose the wrong order."], "values": {"formation_energy_eV_per_atom": -0.382, "energy_above_hull_meV_per_atom": 0, "cohesive_energy_eV_per_atom": 5.81, "band_gap_eV": 0.0, "states_at_fermi_level_per_eV_per_atom": 0.7, "unenhanced_sommerfeld_coefficient_mJ_per_K2_per_mol_of_atoms": 1.65, "density_g_per_cm3": 18.06, "volume_Å3_per_atom": 14.7, "magnetic_order": "antiferromagnetic", "kind_of_order_is_decided_in_this_method": true, "net_moment_μB_per_formula_unit": 0.0, "formation_energy_with_spin_orbit_eV_per_atom": -0.365, "band_gap_with_spin_orbit_eV": 0.0, "states_at_fermi_level_with_spin_orbit_per_eV_per_atom": 0.71, "dimensions_of_bonding": 3, "is_polar": false, "nearest_neighbours_Å": {"Fe–Pt": 2.72, "Pt–Pt": 2.75, "V–Pt": 2.75}, "neighbours": {"V": "12 Pt at 2.75 Å [cuboctahedron]", "Fe": "12 Pt (4 at 2.72, 4 at 2.75 and 4 at 2.78 Å) [cuboctahedron]", "Pt1": "8 Pt at 2.75 Å and 4 V at 2.75 Å [cuboctahedron]", "Pt2": "4 Fe at 2.72 Å and 8 Pt at 2.75 Å [cuboctahedron]", "Pt3": "8 Pt at 2.75 Å and 4 Fe at 2.75 Å [cuboctahedron]", "Pt4": "2 V at 2.75 Å, 8 Pt at 2.75 Å and 2 Fe at 2.78 Å [cuboctahedron]"}, "shortest_distances_of_other_pairs_Å": {"Fe–Fe": 3.8, "V–V": 3.89, "V–Fe": 3.92}, "lowest_mixture_of_other_formulas": [{"formula": "FePt3", "space_group": "Pm-3m", "share_of_atoms": 0.667, "formation_energy_eV_per_atom": -0.297, "structure_is_from": "the Materials Project"}, {"formula": "VPt3", "space_group": "Pm-3m", "share_of_atoms": 0.333, "formation_energy_eV_per_atom": -0.524, "structure_is_from": "the Materials Project"}], "energy_above_that_mixture_meV_per_atom": -9}, "structure": {"cell": {"a": 3.892, "c": 11.641}, "sites": [["V", "1a", 0, 0, 0], ["Fe", "2g", 0, 0, 0.3368], ["Pt", "1c", 0.5, 0.5, 0], ["Pt", "2e", 0, 0.5, 0.5], ["Pt", "2h", 0.5, 0.5, 0.3332], ["Pt", "4i", 0, 0.5, 0.1663]], "relaxed_in": "r²SCAN", "before_relaxation": {"source": "a calculated one from the Alexandria database", "space_group": "P4/mmm", "cell": {"a": 3.917, "c": 11.749}, "sites": [["V", "1a", 0, 0, 0], ["Fe", "2g", 0, 0, 0.3353], ["Pt", "1c", 0.5, 0.5, 0], ["Pt", "2e", 0, 0.5, 0.5], ["Pt", "2h", 0.5, 0.5, 0.3331], ["Pt", "4i", 0, 0.5, 0.165]]}}, "run_times": {"relaxation_and_ground_state": ["The learned potential PET-OMat, first guess at the structure, which DFT may not use (12 atoms): 9 s on 4 vCPUs (Intel Xeon).", "Our DFT code, r²SCAN single point, 9 runs (12 atoms): from 13 s (50 k-points, spin-polarised) to 31 s (243 k-points, spin-polarised, light settings) on 4 vCPUs (Intel Xeon), summing to 3.1 min.", "Our DFT code, r²SCAN single point, 13 runs (spin-polarised): from 15 s (24 atoms, 100 k-points, light settings) to 56 s (24 atoms, 128 k-points, light settings) on 16 vCPUs (Intel Xeon), summing to 6.4 min.", "Our DFT code, r²SCAN relaxation, 3 runs (spin-polarised): from 26 s (12 atoms, 200 k-points, 6 steps) to 59 s (24 atoms, 100 k-points, 5 steps) on 16 vCPUs (Intel Xeon), summing to 2.1 min.", "Our DFT code, r²SCAN single point with band energies (24 atoms, 324 k-points, bands at 77 k-points, spin-polarised): 50 s on 16 vCPUs (Intel Xeon).", "Our DFT code, r²SCAN single point with density of states (24 atoms, 98 k-points, 784-point k-mesh for the density of states, spin-polarised): 66 s on 16 vCPUs (Intel Xeon).", "Our DFT code, r²SCAN+SOC single point with density of states (24 atoms, 98 k-points, 784-point k-mesh for the density of states): 4.8 min on 16 vCPUs (Intel Xeon).", "Together these used 4.3 vCPU-hours."]}}